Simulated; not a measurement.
{"material": "amorphous SiO₂/largely crystalline HfO₂ with an oxide layer of 75% Zr and 25% La", "family": "dipole layers between amorphous silica and largely crystalline hafnia", "design": {"dopant": "La", "codopant": "Zr", "share": 75}, "added_cations_1e14_per_cm2": {"La": 1.81, "Zr": 5.44}, "method": "Learned potentials made this structure. NEP89 quenched the two films, and PET-MAD relaxed them, and then, with every mass set to 25 u, melted the middle of the stack at 5000 K, held it at 3200 K for 4.5 ps, cooled it to 1400 K in 9 ps and then to 100 K, and relaxed it. r²SCAN at 500 eV (PAW, Γ point, dipole correction) then relaxed it for up to 12 steps, towards 0.12 eV/Å. Atoms tagged 0 stayed where the potentials put them, and those tagged 2 moved as one body. The undoped stacks' and crystalline oxides' values were calculated beforehand in the DFT code, with the same PAW files. A threshold shift is the vacuum step of a blank, which is the same stack with a layer of HfO₂, less this stack's.", "check_against_measurements": "This method missed its check: for six elements, differences between mean shifts were 0.32 V off, where 0.25 was allowed and predicting no change gives 0.44. That supports a large change's direction, and not its size. The other quantities are unchecked. No measured shift was compared for Zr.", "limits": "There is no silicon channel, gate metal or fixed charge, and the layer was put at the interface by hand. The potentials have no explicit long-range electrostatics. PET-MAD's energies favour large dipoles more than r²SCAN's do, so it probably exaggerates differences between layers. The slab's free faces can set its gap. The melt's height is fixed by an assumed volume for each oxide, which the added thickness mostly repeats.", "note": "This is one small glass. Its step scatters from glass to glass by 0.6 to 1.2 V, depending on the layer, so only the mean of many is a prediction. A state's shares are as the DFT code divides it among the atoms, and another division would give other shares.", "zero_of_the_shifts": "The blank only adds HfO₂ to HfO₂, which should shift nothing, yet its vacuum step lies 0.26 ± 0.05 V from that of the stack with no layer, for an unknown cause. So the zero of these shifts is unsure by about that much, and those from the blank were mostly more negative than the measured ones. This layer's mean shift is negative from the blank and positive from the stack with no layer, so the calculation doesn't show which way it moves a threshold.", "threshold_shift_of_all_cells_V": {"mean": -0.254, "standard_error": 0.067, "cells": 128, "mean_from_the_stack_with_no_layer": 0.01}, "r2SCAN": {"vacuum_step_hafnia_less_silica_eV": -1.299, "slab_gap_eV": 4.268, "highest_filled_state_shares": {"O": 0.95, "Si": 0.0, "Hf": 0.02, "La": 0.01, "Zr": 0.02}, "lowest_empty_state_shares": {"O": 0.4, "Si": 0.0, "Hf": 0.6, "La": 0.0, "Zr": 0.0}, "threshold_shift_V": -0.607, "largest_force_left_eV_per_angstrom": 0.08, "dopants": {"La": {"effective_coordination_number": 4.5, "oxygen_bond_angstrom": 2.419, "share_of_its_oxygens_on_Si": 0.36, "share_of_its_oxygens_on_Hf": 0.36}, "Zr": {"effective_coordination_number": 4.59, "oxygen_bond_angstrom": 2.054, "share_of_its_oxygens_on_Si": 0.3, "share_of_its_oxygens_on_Hf": 0.43}}, "Si_O_Si_bridges": 44, "oxygens_on_one_Si": 8, "O_O_bonds": 0}, "structure_from_the_learned_potentials": {"cell_angstrom": [10.5, 10.5, 30.0], "elements": "O O O O O Si O Si O O O O Si O Si O Si O Si O O O O Si O Si Si Si O Si O O O Si O Si Si O Si Si O O Si O O Si O Si O O O O O O O Si Si O O O O Si O O O O O O Si O O Si O Hf O O O O Hf Hf O O Hf O O Hf O O Hf O Hf O O O O O Hf O Hf O O O O O O O Hf O O O Hf Hf Hf O O Hf O Hf Hf O O O Hf Hf Hf O O O O O O Hf Hf Hf O O Hf O O O O O O Hf O O La Zr O O O O O O O O O Zr Zr O Zr Zr O O La Zr O", "tags": "00010111010101100110000000010110111000000010110111001100010111111011110112222121121122112121222212112222122121122112121222111122211211121111121211111111111111111111111", "positions_angstrom": [[1.98, 3.914, 8.228], [7.871, 2.614, 8.346], [5.545, 5.747, 6.85], [5.444, 8.484, 10.809], [4.013, 0.08, 6.27], [1.952, 2.333, 11.665], [3.603, 5.643, 10.553], [10.06, 4.312, 11.548], [9.98, 6.447, 5.468], [8.632, 0.508, 17.399], [4.756, 4.007, 8.618], [6.598, 0.944, 11.471], [0.583, 4.335, 8.958], [7.439, 9.673, 9.716], [4.164, 9.002, 11.652], [0.914, 9.46, 9.207], [7.845, 2.907, 6.731], [0.599, 3.168, 12.075], [2.075, 10.432, 9.792], [8.814, 4.104, 6.21], [8.344, 1.584, 5.895], [6.611, 7.559, 8.527], [1.002, 4.284, 5.814], [5.262, 9.753, 6.886], [1.362, 9.98, 6.694], [8.335, 0.04, 6.418], [10.143, 5.045, 6.309], [7.885, 0.06, 10.994], [5.351, 8.254, 6.262], [5.636, 4.003, 12.545], [8.442, 9.68, 12.208], [2.798, 0.661, 8.521], [9.53, 5.213, 12.81], [5.679, 0.977, 12.789], [2.552, 1.802, 13.056], [9.176, 7.733, 6.107], [5.084, 4.227, 7.048], [10.095, 8.07, 7.403], [2.203, 3.553, 6.64], [0.196, 9.522, 7.759], [6.27, 3.27, 6.48], [4.989, 9.603, 8.473], [2.25, 1.267, 14.568], [9.394, 0.018, 7.673], [8.909, 1.144, 10.39], [4.209, 4.164, 10.134], [2.123, 1.965, 6.335], [3.375, 6.053, 12.133], [6.421, 0.554, 14.147], [5.619, 3.966, 10.933], [6.756, 10.362, 6.757], [8.835, 9.25, 5.489], [3.752, 7.649, 12.482], [4.539, 10.286, 12.585], [10.26, 2.956, 9.13], [2.582, 0.539, 6.922], [6.294, 7.138, 6.98], [3.008, 9.438, 10.642], [7.734, 7.048, 6.299], [4.631, 5.256, 12.909], [8.681, 3.703, 10.874], [8.134, 5.557, 13.671], [7.012, 4.414, 13.279], [2.013, 5.717, 12.85], [1.498, 1.071, 10.766], [10.331, 5.324, 7.911], [3.089, 3.131, 10.777], [0.458, 5.075, 10.4], [8.813, 2.575, 9.676], [3.633, 1.445, 15.48], [3.7, 4.014, 6.232], [6.112, 8.831, 9.39], [7.074, 1.87, 19.212], [1.851, 7.269, 23.004], [5.349, 0.586, 24.532], [0.101, 0.9, 22.705], [5.348, 3.394, 24.47], [8.938, 4.622, 20.355], [8.852, 2.019, 22.999], [5.184, 0.895, 19.238], [8.344, 9.588, 19.506], [1.849, 0.587, 24.527], [3.586, 3.615, 20.212], [7.09, 4.599, 18.503], [5.352, 8.647, 24.478], [5.352, 7.27, 23.008], [1.713, 7.203, 16.366], [0.289, 10.325, 19.869], [3.602, 9.935, 24.103], [1.905, 7.824, 20.913], [0.102, 9.937, 24.101], [9.526, 8.465, 16.88], [3.6, 0.901, 22.712], [8.851, 5.834, 24.529], [5.346, 5.833, 24.532], [7.105, 8.678, 22.527], [1.715, 0.972, 18.964], [0.1, 6.153, 22.71], [8.98, 0.978, 19.303], [0.45, 7.106, 18.868], [1.849, 5.833, 24.525], [3.6, 6.154, 22.709], [1.847, 3.394, 24.464], [7.1, 6.154, 22.716], [1.549, 4.524, 17.042], [3.594, 3.423, 22.514], [0.098, 4.683, 24.094], [5.546, 9.82, 20.395], [0.1, 8.674, 22.524], [0.023, 2.316, 18.792], [0.122, 3.661, 20.408], [3.597, 4.683, 24.096], [5.349, 2.019, 23.003], [8.923, 2.176, 20.937], [5.571, 3.123, 16.375], [7.102, 9.936, 24.108], [5.111, 2.194, 20.834], [1.849, 2.018, 22.996], [7.058, 8.396, 20.46], [1.854, 8.645, 24.473], [8.849, 3.395, 24.468], [0.096, 3.424, 22.511], [1.998, 6.088, 18.171], [5.484, 6.012, 18.683], [0.034, 8.349, 20.287], [6.785, 7.682, 18.572], [7.099, 3.428, 22.517], [7.101, 0.904, 22.718], [8.852, 8.646, 24.481], [5.375, 4.692, 20.353], [4.23, 8.896, 15.418], [7.099, 4.684, 24.1], [7.194, 3.615, 20.332], [3.733, 8.524, 20.353], [8.826, 7.47, 20.936], [8.855, 0.588, 24.529], [7.801, 9.12, 17.372], [1.881, 2.233, 20.774], [1.799, 4.762, 19.98], [5.359, 7.292, 20.846], [1.003, 0.276, 17.202], [3.609, 8.677, 22.522], [3.47, 4.983, 15.287], [8.852, 7.273, 23.009], [3.253, 10.203, 19.354], [1.746, 10.25, 14.618], [5.119, 6.94, 14.861], [3.581, 3.547, 16.516], [7.001, 8.879, 15.535], [3.86, 4.721, 18.291], [8.449, 5.335, 15.23], [8.784, 2.937, 16.291], [7.525, 7.042, 13.468], [5.881, 5.912, 16.688], [9.547, 10.449, 14.942], [3.52, 2.176, 18.627], [10.265, 7.888, 14.326], [0.723, 8.9, 15.812], [5.205, 10.488, 15.669], [5.178, 2.516, 13.002], [10.034, 1.451, 16.134], [7.24, 4.167, 16.549], [1.223, 2.374, 15.23], [5.868, 10.444, 17.559], [0.999, 5.407, 14.882], [8.545, 8.888, 14.035], [3.708, 7.243, 18.773]]}, "structure_after_r2SCAN": {"cell_angstrom": [10.5, 10.5, 30.0], "elements": "O O O O O Si O Si O O O O Si O Si O Si O Si O O O O Si O Si Si Si O Si O O O Si O Si Si O Si Si O O Si O O Si O Si O O O O O O O Si Si O O O O Si O O O O O O Si O O Si O Hf O O O O Hf Hf O O Hf O O Hf O O Hf O Hf O O O O O Hf O Hf O O O O O O O Hf O O O Hf Hf Hf O O Hf O Hf Hf O O O Hf Hf Hf O O O O O O Hf Hf Hf O O Hf O O O O O O Hf O O La Zr O O O O O O O O O Zr Zr O Zr Zr O O La Zr O", "tags": "00010111010101100110000000010110111000000010110111001100010111111011110112222121121122112121222212112222122121122112121222111122211211121111121211111111111111111111111", "positions_angstrom": [[1.98, 3.914, 8.228], [7.871, 2.614, 8.346], [5.545, 5.747, 6.85], [5.462, 8.474, 10.806], [4.013, 0.08, 6.27], [2.015, 2.29, 11.678], [3.67, 5.612, 10.576], [10.116, 4.257, 11.553], [9.98, 6.447, 5.468], [8.815, 0.318, 17.422], [4.756, 4.007, 8.618], [6.655, 0.898, 11.479], [0.583, 4.335, 8.958], [7.458, 9.658, 9.706], [4.184, 8.982, 11.657], [0.914, 9.46, 9.207], [7.845, 2.907, 6.731], [0.666, 3.13, 12.088], [2.09, 10.413, 9.793], [8.814, 4.104, 6.21], [8.344, 1.584, 5.895], [6.611, 7.559, 8.527], [1.002, 4.284, 5.814], [5.262, 9.753, 6.886], [1.362, 9.98, 6.694], [8.335, 0.04, 6.418], [10.143, 5.045, 6.309], [7.94, 0.022, 10.987], [5.351, 8.254, 6.262], [5.73, 3.956, 12.541], [8.531, 9.63, 12.181], [2.798, 0.661, 8.521], [9.63, 5.149, 12.829], [5.74, 0.931, 12.798], [2.636, 1.745, 13.055], [9.176, 7.733, 6.107], [5.084, 4.227, 7.048], [10.095, 8.07, 7.403], [2.203, 3.553, 6.64], [0.196, 9.522, 7.759], [6.27, 3.27, 6.48], [4.989, 9.603, 8.473], [2.397, 1.138, 14.554], [9.394, 0.018, 7.673], [8.941, 1.121, 10.369], [4.258, 4.131, 10.149], [2.123, 1.965, 6.335], [3.471, 6.019, 12.156], [6.519, 0.471, 14.121], [5.677, 3.911, 10.929], [6.756, 10.362, 6.757], [8.835, 9.25, 5.489], [3.792, 7.62, 12.483], [4.58, 10.262, 12.588], [10.26, 2.956, 9.13], [2.582, 0.539, 6.922], [6.294, 7.138, 6.98], [3.029, 9.42, 10.642], [7.734, 7.048, 6.299], [4.758, 5.242, 12.904], [8.719, 3.666, 10.9], [8.247, 5.468, 13.694], [7.114, 4.347, 13.27], [2.141, 5.619, 12.897], [1.526, 1.049, 10.775], [10.331, 5.324, 7.911], [3.144, 3.095, 10.79], [0.489, 5.051, 10.41], [8.819, 2.559, 9.676], [3.793, 1.301, 15.453], [3.7, 4.014, 6.232], [6.12, 8.833, 9.387], [7.265, 1.625, 19.253], [2.056, 6.99, 23.02], [5.554, 0.307, 24.548], [0.306, 0.62, 22.722], [5.553, 3.114, 24.486], [9.139, 4.351, 20.387], [9.057, 1.74, 23.015], [5.369, 0.642, 19.275], [8.534, 9.358, 19.526], [2.054, 0.307, 24.543], [3.775, 3.366, 20.231], [7.276, 4.389, 18.547], [5.558, 8.367, 24.494], [5.557, 6.991, 23.024], [1.875, 7.016, 16.383], [0.499, 10.06, 19.866], [3.807, 9.656, 24.119], [2.111, 7.549, 20.925], [0.308, 9.658, 24.118], [9.717, 8.311, 16.883], [3.806, 0.621, 22.728], [9.056, 5.555, 24.545], [5.551, 5.553, 24.548], [7.31, 8.399, 22.543], [1.916, 0.721, 18.972], [0.306, 5.873, 22.726], [9.181, 0.732, 19.324], [0.622, 6.85, 18.884], [2.054, 5.554, 24.541], [3.806, 5.874, 22.725], [2.052, 3.114, 24.48], [7.305, 5.875, 22.732], [1.755, 4.326, 17.066], [3.799, 3.144, 22.53], [0.303, 4.403, 24.11], [5.744, 9.556, 20.414], [0.306, 8.394, 22.54], [0.225, 2.063, 18.797], [0.323, 3.395, 20.426], [3.802, 4.404, 24.112], [5.555, 1.74, 23.019], [9.132, 1.909, 20.96], [5.762, 2.92, 16.423], [7.307, 9.657, 24.124], [5.303, 1.931, 20.862], [2.055, 1.739, 23.012], [7.266, 8.146, 20.466], [2.059, 8.365, 24.489], [9.054, 3.116, 24.484], [0.301, 3.145, 22.527], [2.197, 5.892, 18.184], [5.676, 5.78, 18.736], [0.237, 8.092, 20.309], [6.99, 7.458, 18.577], [7.304, 3.148, 22.533], [7.306, 0.625, 22.734], [9.058, 8.366, 24.497], [5.563, 4.427, 20.391], [4.404, 8.775, 15.412], [7.304, 4.405, 24.117], [7.386, 3.357, 20.354], [3.936, 8.276, 20.371], [9.03, 7.222, 20.952], [9.061, 0.308, 24.545], [7.983, 8.928, 17.386], [2.075, 1.968, 20.789], [1.994, 4.508, 20.009], [5.566, 7.022, 20.843], [1.206, 0.065, 17.199], [3.814, 8.398, 22.538], [3.663, 4.778, 15.301], [9.057, 6.993, 23.025], [3.445, 9.96, 19.4], [1.906, 10.118, 14.588], [5.264, 6.786, 14.914], [3.764, 3.34, 16.531], [7.184, 8.809, 15.531], [4.049, 4.499, 18.334], [8.569, 5.189, 15.239], [8.997, 2.811, 16.354], [7.647, 6.956, 13.514], [6.043, 5.72, 16.727], [9.707, 10.344, 14.943], [3.718, 1.935, 18.636], [10.404, 7.796, 14.311], [0.904, 8.741, 15.795], [5.399, 10.351, 15.687], [5.266, 2.48, 13.025], [10.211, 1.298, 16.189], [7.413, 3.999, 16.582], [1.381, 2.222, 15.269], [6.046, 10.242, 17.585], [1.149, 5.208, 14.919], [8.701, 8.816, 14.008], [3.91, 7.035, 18.771]]}, "run_times": ["melt and quench of 2 cells with the learned potential PET-MAD, 64 runs (167 atoms): 2,457 to 5,868 s each on 4 vCPUs (AMD EPYC, Intel Xeon).", "r²SCAN relaxation, 128 runs (167 atoms): 83 to 925 s each on 16 vCPUs (AMD EPYC, Intel Xeon).", "HSE06 single point, 4 runs (167 atoms): 431 to 597 s each on 16 vCPUs (AMD EPYC)."]}